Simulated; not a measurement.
{"formula": "C15H15BrO3", "space_group": "P2_1", "property": "Bader charges", "method": {"name": "r²SCAN+rVV10, with Bader's analysis of the density", "program": "our DFT code", "known_error": "In our tests on over 100 crystals, our DFT code's and VASP's mean charges of an element differed by 0.01 e in the median, and by about 0.3 e at most, in perchlorates, where our DFT code's match a calculation with all the electrons."}, "notes": ["Sites are numbered by element in the order of the structure's list, and are given only where an element's atoms differ by 0.05 e or more.", "A Bader charge is not an oxidation state: in a salt it's usually smaller, and in an alloy it also counts how the atoms share the space.", "Our own script averages the atoms' charges, and gives any maximum of the density on a bond between two like atoms of a non-metal or metalloid to those atoms.", "The remaining notes are on the crystal's structure and ground state.", "In a crystal of molecules, the gap in r²SCAN+rVV10 was typically 35 to 45% narrower than by G₀W₀ in our tests."], "structure": {"cell": {"a": 7.756, "b": 5.857, "c": 15.084, "beta": 101.72}, "sites": [["C", "2a", 0.0276, 0, 0.187], ["C", "2a", 0.1745, 0.7785, 0.0349], ["C", "2a", 0.1963, 0.2361, 0.8021], ["C", "2a", 0.1878, 0.9896, 0.4698], ["C", "2a", 0.2095, 0.013, 0.381], ["C", "2a", 0.2189, 0.0193, 0.179], ["C", "2a", 0.235, 0.9648, 0.0812], ["C", "2a", 0.2582, 0.7996, 0.5194], ["C", "2a", 0.2948, 0.2641, 0.1948], ["C", "2a", 0.3043, 0.8506, 0.3426], ["C", "2a", 0.3352, 0.8622, 0.2479], ["C", "2a", 0.3307, 0.1588, 0.0466], ["C", "2a", 0.3519, 0.6346, 0.4826], ["C", "2a", 0.3762, 0.6634, 0.3948], ["C", "2a", 0.4251, 0.2827, 0.1316], ["H", "2a", 0.1036, 0.6462, 0.0627], ["H", "2a", 0.1167, 0.1177, 0.4998], ["H", "2a", 0.153, 0.1615, 0.3431], ["H", "2a", 0.1861, 0.3852, 0.1762], ["H", "2a", 0.1937, 0.7554, 0.9662], ["H", "2a", 0.2139, 0.0533, 0.8118], ["H", "2a", 0.2153, 0.2863, 0.7353], ["H", "2a", 0.2871, 0.331, 0.8534], ["H", "2a", 0.2333, 0.274, 0.0064], ["H", "2a", 0.3565, 0.2952, 0.2653], ["H", "2a", 0.4057, 0.4876, 0.5222], ["H", "2a", 0.4174, 0.0995, 0.0026], ["H", "2a", 0.4555, 0.4603, 0.1199], ["H", "2a", 0.4525, 0.5407, 0.3653], ["H", "2a", 0.4519, 0.6951, 0.839], ["O", "2a", 0.0168, 0.2807, 0.8094], ["O", "2a", 0.0729, 0.6578, 0.8114], ["O", "2a", 0.4549, 0.7539, 0.2278], ["Br", "2a", 0.228, 0.7632, 0.6401]], "relaxed_in": "r²SCAN+rVV10", "starting_structure": "a measured one from the Crystallography Open Database"}, "values": {"mean_charges_e": {"C": 0.19, "H": 0.06, "O": -1.19, "Br": -0.05}, "charges_of_unlike_sites_e": {"C1": 1.65, "C2": -0.06, "C3": 0.41, "C4": 0.01, "C5": -0.04, "C6": 0.0, "C7": -0.07, "C8": -0.13, "C9": 0.0, "C10": -0.03, "C11": 1.05, "C12": 0.01, "C13": 0.0, "C14": -0.03, "C15": 0.01, "H1": 0.06, "H2": 0.08, "H3": 0.08, "H4": 0.05, "H5": 0.07, "H6": 0.08, "H7": 0.06, "H8": 0.06, "H9": 0.02, "H10": 0.01, "H11": 0.09, "H12": 0.03, "H13": 0.05, "H14": 0.09, "H15": 0.01, "O1": -1.16, "O2": -1.24, "O3": -1.18}, "mean_basin_volumes_Å3": {"C": 9.5, "H": 6.6, "O": 16.1, "Br": 35.7}}, "ground_state": {"method": "r²SCAN+rVV10", "program": "our DFT code", "energy_above_hull_meV_per_atom": 219, "magnetic_order": "none"}, "notes_on_the_results": {"notes": ["The basins leave out 3% of the cell, where the density is under 0.001 electrons per bohr³."]}, "run_times": {"this_property": ["Our DFT code, r²SCAN+rVV10 single point with Bader charges (68 atoms, 60 k-points): 38 s on 16 vCPUs (AMD EPYC)."]}}